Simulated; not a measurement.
{"subject": "Diffusion of one Co adatom on one layer of pseudomorphic W on Mo(110)", "series": ["Adatoms on one layer of pseudomorphic W on Mo(110), in which the adatom changes", "Co adatoms on Mo(110), with a pseudomorphic cap beneath them, in which the cap changes"], "substrate": "The cell has Mo₄₈W₁₆ and one adatom, in 10.89 × 10.89 Å at 109°, and is 22.2 Å high. It was cut from the bcc crystal (a = 3.143 Å in r²SCAN+rVV10), with close-packed rows along x, and its lowest 32 atoms are held. The added element's arrangement is a chosen model, begun on the sites that continue the metal's own stacking, and wasn't compared with others, such as mixed, clustered or misfitted ones. The clean slab was relaxed in each semilocal method, also from one random shake, which found nothing lower by over 0.02 eV. No other reconstruction was tried, whatever the real face does.", "method": {"r²SCAN+rVV10": "Plane-wave PAW in the DFT code, with a cutoff of 510 eV (the middle of a smooth one), 3 × 3 k-points centred on Γ, Gaussian smearing of 0.15 eV extrapolated to zero, and a dipole correction. Spin is collinear, with a free moment. Each site and saddle is converged to 0.03 eV/Å on DFT's own forces, and each saddle's DFT curvature along its path is negative or nearly zero, unless a doubt says otherwise. Forces had an SCF tolerance of 1e-6 eV an atom, which is looser than the default. Each energy had the default, and the program's search for lower electronic states.", "PBEsol": "Converged in the same way at its own lattice constant (-0.4%), with a cutoff of 420 eV. Its points began at r²SCAN+rVV10's, and it had no search of its own for other sites or paths.", "RPBE": "Converged in the same way at its own lattice constant (+1.0%), with a cutoff of 420 eV. Its points began at r²SCAN+rVV10's, and it had no search of its own for other sites or paths.", "search": "The learned potential PET-OMat-S v1.0.0, corrected to this case's 12 r²SCAN+rVV10 points, proposed the structures. From 6 unlike places it found 1 site and traced 2 paths between sites, and 1 exchange with one surface atom, of which DFT followed the lowest if it came within about 0.6 eV of the hops. Every energy here is DFT's, but which sites a saddle joins, and the stability of each point in other directions, rest on that corrected potential. An exchange that DFT didn't follow can still end far below the adatom's lowest site.", "left_out": "The energies have no zero-point or thermal part, and no spin–orbit coupling. The cell is neutral, and the surface has no defects but those named."}, "known_errors": ["No measurement on a strained, capped, alloyed or partly covered metal was compared. Against 87 measured barriers on flat faces, mostly of metals, r²SCAN+rVV10's median error is 26% (0.08 eV), more often too high than too low, which misses our mark of 20%. Between cases that share an adatom or a substrate and differ by over 0.1 eV, it has the right order in 169 of 186 pairs, with a mean error of 47% of the mean difference. The measurements have errors too, and those of different laboratories sometimes differ severalfold. On the 67 that all three have, the median errors are 25% in r²SCAN+rVV10, 26% in PBEsol and 19% in RPBE.", "Against 26 measured adsorption energies of metal atoms, nearly all on metals, r²SCAN+rVV10's median error is 26% (0.53 eV; always guessing the measured median gives 15%), and it binds too strongly in 21. That misses our mark of 10%.", "A harder search from other starts, begun on another potential, was made for 24 random cases of this sort. It changed none of 31 barriers by over 0.03 eV, and 2 more had a value in only one of the searches. Rearranged structures are only met by chance, and it met one over 0.1 eV below the usual search's lowest in 1 of those cases. In one its lowest site was 1.6 eV (20%) higher.", "In 15 random cases on flat metals, two more layers with a finer k-mesh and more vacuum changed barriers by a mean of 0.01 eV (2% of their mean size) and at most 0.03 eV, and adsorption energies by a mean of 0.04 eV (1% or less of their mean size) and at most 0.14 eV. In 1 case the larger cell gave no barrier. In one more the two cells' lowest sites were unlike structures, 2.8 eV apart.", "In 11 random cases on flat metals, a wider cell changed barriers by a mean of 0.01 eV (3% of their mean size) and at most 0.07 eV, and adsorption energies by a mean of 0.04 eV (1% of their mean size) and at most 0.11 eV. In one more the two cells' lowest sites were unlike structures, 1.1 eV apart."], "meanings": "An adsorption energy is from the clean slab and the free atom, and is negative where the atom binds. A barrier for hopping is the highest saddle on the lowest route that was found from the adatom's lowest site to a copy of it, less that site's energy. A structure counts as rearranged, and not as a site, if an atom of the slab has left its place, or if the adatom lies over 2 Å below where it would touch the slab from above (by covalent radii).", "energies_eV": {"barrier for hopping, in the easiest direction": {"r²SCAN+rVV10": 0.553, "PBEsol": 0.643, "RPBE": 0.555}, "adsorption energy": {"r²SCAN+rVV10": -4.606, "PBEsol": -5.531, "RPBE": -4.272}}, "agreement_between_methods": ["The barrier for hopping spans 0.090 eV among these 3 methods, or 15% of their mean size.", "The adsorption energy spans 1.259 eV among these 3 methods, or 26% of their mean size.", "They agree on the sign of each energy that more than one of them gives."], "rates_per_second": {"about": "At 25, 100, 250 and 400 °C, for crossing one copy of that saddle from the site that its barrier counts from, by transition-state theory with no tunnelling or recrossing. Every method takes r²SCAN+rVV10's prefactors, which treat the adatom alone, on a held slab, as a quantum harmonic oscillator. The prefactors haven't been checked against measurements, and an error of 0.1 eV in a barrier changes a rate 49-fold at 25 °C and 5.6-fold at 400 °C.", "hopping, in the easiest direction": {"prefactor": "3.0e12, 3.0e12, 3.0e12, 3.0e12 (from vibrations of 2.0, 4.7 and 6.5 THz at the site, and 3.9 and 5.1 THz across the saddle)", "r²SCAN+rVV10": "1.4e3, 1.0e5, 1.4e7, 2.1e8", "PBEsol": "4.1e1, 6.2e3, 1.9e6, 4.5e7", "RPBE": "1.3e3, 9.6e4, 1.3e7, 2.1e8", "fastest_over_slowest": "33, 16, 7.4, 4.7"}}, "routes_in_r²SCAN+rVV10": {"barrier for hopping, in the easiest direction": "Routes of this height span the whole plane. On the corrected potential one of them has 1 move, of 2.7 Å, and advances by (-0.9, 2.6) Å."}, "sites_and_saddles_in_r²SCAN+rVV10": {"lowest site": {"place": "a long bridge (the lattice's own site)", "nearest_neighbours_A": "2 W at 2.39, 2 W at 2.78", "height_over_the_clean_slab's_outermost_atom_A": 1.77, "most_displaced_atom_of_the_slab": "W, by 0.07 Å", "adatom's_Bader_charge_e": -0.23, "adatom's_Hirshfeld_moment_muB": 1.91, "cell's_moment_muB": 1.71, "change_in_the_work_function_eV": -0.32, "atoms_around_the_adatom_A": "Co 0.00 0.00 0.00; W -0.93 -1.32 -1.76; W 0.93 1.32 -1.76; W -1.79 1.27 -1.71; W 1.79 -1.27 -1.71; Mo 0.00 0.00 -3.93"}, "saddle of the hop": {"energy_over_the_lowest_site_eV": 0.553, "place": "a short bridge", "nearest_neighbours_A": "2 W at 2.40", "height_over_the_clean_slab's_outermost_atom_A": 1.93, "most_displaced_atom_of_the_slab": "W, by 0.05 Å", "adatom's_Bader_charge_e": -0.11, "adatom's_Hirshfeld_moment_muB": 1.98, "cell's_moment_muB": 1.93, "change_in_the_work_function_eV": -0.42, "adatom's_rough_share_of_the_motion_along_the_path": 0.96, "atoms_around_the_adatom_A": "Co 0.00 0.00 0.00; W -1.41 0.00 -1.94; W 1.41 0.00 -1.94; W -0.44 -2.54 -1.89; W 0.45 2.54 -1.89; W 2.28 -2.57 -1.91; W -2.28 2.57 -1.91"}}, "clean_surface": {"work_function_eV": {"r²SCAN+rVV10": 5.04, "PBEsol": 4.97, "RPBE": 4.73}, "top_layer's_d_band_centre_from_the_Fermi_level_eV": {"r²SCAN+rVV10": {"W": -0.01}}}, "free_atom": {"moment_muB": {"r²SCAN+rVV10": 3.0, "PBEsol": 3.0, "RPBE": 3.0}}, "notes_on_the_results": {"doubts": ["The methods give the adatom unlike spins at its lowest site, with 1.9 μB in r²SCAN+rVV10, 0.5 μB in PBEsol and 1.2 μB in RPBE."]}, "run_times": ["r²SCAN+rVV10 relaxation of a bulk metal in the DFT code (1 atoms): 9 s on 8 vCPUs (AMD EPYC).", "r²SCAN+rVV10 relaxation of a clean slab (64 atoms): 422 s on 16 vCPUs (AMD EPYC).", "search for sites and paths on the learned potential PET-OMat-S v1.0.0 (65 atoms): 57 s on 8 vCPUs (Intel Xeon).", "r²SCAN+rVV10 single points that steer the search in the DFT code, 4 runs (65 atoms): 182 to 434 s each on 16 vCPUs (AMD EPYC, Intel Xeon, Intel Xeon 6975P-C).", "search for sites and paths on the learned potential PET-OMat-S v1.0.0, corrected to the DFT points so far, 3 runs (65 atoms): 102 to 205 s each on 8 vCPUs (AMD EPYC).", "r²SCAN+rVV10 points that settle a minimum, and its search for lower states, in the DFT code (65 atoms): 1,745 s on 16 vCPUs (Intel Xeon).", "r²SCAN+rVV10 points that settle a saddle, and its search for lower states, in the DFT code (65 atoms): 899 s on 16 vCPUs (AMD EPYC).", "r²SCAN+rVV10 single point of a clean slab, with the search for lower states, in the DFT code (64 atoms): 1,234 s on 16 vCPUs (AMD EPYC 9755).", "r²SCAN+rVV10 states of a free atom in the DFT code (1 atoms): 152 s on 8 vCPUs (AMD EPYC).", "r²SCAN+rVV10 single points for the adatom's vibrations in the DFT code, 2 runs (65 atoms): 1,214 to 1,851 s each on 16 vCPUs (AMD EPYC 9755, Intel Xeon).", "PBEsol relaxation of a bulk metal in the DFT code (1 atoms): 7 s on 8 vCPUs (AMD EPYC).", "PBEsol relaxation of a clean slab, 2 runs (64 atoms): 20 to 194 s each on 16 vCPUs (AMD EPYC).", "PBEsol single point of a clean slab, with the search for lower states, in the DFT code (64 atoms): 233 s on 16 vCPUs (AMD EPYC).", "PBEsol states of a free atom in the DFT code (1 atoms): 26 s on 8 vCPUs (AMD EPYC).", "PBEsol points that settle a minimum, and its search for lower states, in the DFT code (65 atoms): 367 s on 16 vCPUs (AMD EPYC).", "PBEsol points that settle a saddle, and its search for lower states, in the DFT code (65 atoms): 358 s on 16 vCPUs (AMD EPYC).", "RPBE relaxation of a bulk metal in the DFT code (1 atoms): 7 s on 8 vCPUs (AMD EPYC).", "RPBE relaxation of a clean slab, 2 runs (64 atoms): 21 to 224 s each on 16 vCPUs (AMD EPYC).", "RPBE single point of a clean slab, with the search for lower states, in the DFT code (64 atoms): 194 s on 16 vCPUs (AMD EPYC).", "RPBE states of a free atom in the DFT code (1 atoms): 30 s on 8 vCPUs (AMD EPYC).", "RPBE points that settle a minimum, and its search for lower states, in the DFT code (65 atoms): 288 s on 16 vCPUs (AMD EPYC).", "RPBE points that settle a saddle, and its search for lower states, in the DFT code (65 atoms): 604 s on 16 vCPUs (Intel Xeon)."]}